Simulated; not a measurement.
{"formula": "CaY5Ru4", "space_group": "P4/mmm", "property": "orbital make-up of the electronic states", "method": {"name": "r²SCAN, with Löwdin's projections of the states", "program": "our DFT code", "known_error": "In our tests on 61 crystals, our DFT code and VASP agreed within 0.05 eV on a centre and 1 point on a share nine times in ten, but another choice of orbitals often changes a share by 10 to 60% of itself, and typically moves a centre by 0.1 eV, or by 0.3 for an early metal's d and 0.7 for a metal's p."}, "notes": ["Our DFT code projects the states on free atoms' orbitals, made orthogonal by Löwdin's method, and our own script averages over energy, so counts and shares are approximate.", "A shell's centre is the mean energy of the middle 80% of its filled states, over all its element's atoms, and its marks are the means around their 10% and 90% points. Its count includes its share of the bonds, so a formally empty shell has one too.", "Energies are from the Fermi level, and states are counted down to −12 eV, or −17 for Y 4d. A shell may have gaps between its marks, so its centre is a mean and needn't be a level. Weight in a distant band can pull a mark far out, and the centre too.", "Densities of states are of both spins, and are converged to about 5%, except beside narrow peaks and in dips. Those at the Fermi level are averaged over about 0.1 eV, so beside a steep edge they take in its tail.", "The rest of the states lies in shells that aren't named, such as most elements' outer s, or in no orbital, as between the atoms. Most metals' empty p shells aren't projected on, so their neighbours' counts and shares take in part of that weight.", "The empty d shell of Ca is projected on for the shares, and not for the counts.", "The d shells of Ca and Y are wide enough to take in part of the neighbours' states, so their weight in the filled states and at the Fermi level can be too high."], "values": {"filled_shells": {"Y 4d": {"electrons_per_atom": 2.0, "centre_eV": -1.72, "lower_mark_eV": -2.9, "upper_mark_eV": -0.4}, "Ru 4d": {"electrons_per_atom": 7.5, "centre_eV": -1.53, "lower_mark_eV": -2.6, "upper_mark_eV": -0.6}}, "states_at_the_fermi_level_per_eV_per_atom": 0.56, "mean_states_per_eV_per_atom_in_ranges_from_the_fermi_level": {"−1.5 to 0 eV": 1.42, "−0.3 to 0 eV": 0.64, "0 to 0.3 eV": 0.55, "0 to 1.5 eV": 0.61}, "shares_at_the_fermi_level_percent": {"Y 4d": 40, "Ru 4d": 30, "Ca 3d": 9, "the rest": 21}, "states_at_the_fermi_level_per_eV_per_atom_of_its_element": {"Ca 3d": 0.5, "Y 4d": 0.44, "Ru 4d": 0.42}}, "structure": {"cell": {"a": 3.424, "c": 19.577}, "sites": [["Ca", "1a", 0, 0, 0], ["Y", "1d", 0.5, 0.5, 0.5], ["Y", "2h", 0.5, 0.5, 0.1591], ["Y", "2h", 0.5, 0.5, 0.3284], ["Ru", "2g", 0, 0, 0.2373], ["Ru", "2g", 0, 0, 0.4136]], "relaxed_in": "r²SCAN", "starting_structure": "a calculated one from the Alexandria database"}, "ground_state": {"method": "r²SCAN", "program": "our DFT code", "energy_above_hull_meV_per_atom": 28, "magnetic_order": "none"}, "notes_on_the_results": {"notes": ["Within 1.5 eV of the Fermi level the density of states, per eV and atom and averaged over about 0.1 eV, is highest (2.22) at the lower end of that range. Within 1.5 eV of the Fermi level it is lowest (0.50) at +0.60 eV."]}, "run_times": {"this_property": ["Our DFT code, r²SCAN single point with density of states, 2 runs (10 atoms, 300 k-points, 1,444-point k-mesh for the density of states): 20 to 21 s each on 16 vCPUs (AMD EPYC).", "Of these, the runs added for the analysis of the shells (methods run: r²SCAN) used 5.6 vCPU-minutes.", "Of these, the runs added for the analysis of the Fermi level (methods run: r²SCAN) used 5.3 vCPU-minutes.", "A calculation may also rest on runs that weren't added for it."]}}